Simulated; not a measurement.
{"formula": "Sr3NbV2O9", "space_group": "P2", "property": "Bader charges", "method": {"name": "r²SCAN+U (U = 1 eV on V), with Bader's analysis of the density", "program": "our DFT code", "known_error": "In our tests on over 100 crystals, our DFT code's and VASP's mean charges of an element differed by 0.01 e in the median, and by about 0.3 e at most, in perchlorates, where our DFT code's match a calculation with all the electrons."}, "notes": ["Sites are numbered by element in the order of the structure's list, and are given only where an element's atoms differ by 0.05 e or more.", "A Bader charge is not an oxidation state: in a salt it's usually smaller, and in an alloy it also counts how the atoms share the space.", "Our own script averages the atoms' charges, and gives any maximum of the density on a bond between two like atoms of a non-metal or metalloid to those atoms.", "The remaining notes are on the crystal's structure and ground state.", "In our tests on oxides, the gap in r²SCAN with a U missed measured ones by 0.5 eV on average, and was about as often too wide as too narrow.", "r²SCAN+U can choose the wrong magnetic order, or give one to a crystal that really has none.", "With a U, an order of the d orbitals can distort a crystal far more than it really does."], "values": {"mean_charges_e": {"Sr": 1.63, "Nb": 2.8, "V": 2.1, "O": -1.32}, "charges_of_unlike_sites_e": {"V1": 2.17, "V2": 2.03, "O1": -1.31, "O2": -1.32, "O3": -1.32, "O4": -1.25, "O5": -1.34, "O6": -1.34, "O7": -1.33, "O8": -1.32, "O9": -1.34, "O10": -1.34}, "mean_basin_volumes_Å3": {"Sr": 15.6, "Nb": 8.6, "V": 7.1, "O": 12.4}}, "structure": {"cell": {"a": 6.806, "b": 5.552, "c": 9.617, "beta": 90.1}, "sites": [["Sr", "1a", 0, 0, 0], ["Sr", "1b", 0, 0.4843, 0.5], ["Sr", "2e", 0.3281, 0.4897, 0.1663], ["Sr", "2e", 0.3305, 0.9942, 0.6654], ["Nb", "1c", 0.5, 0.9928, 0], ["Nb", "1d", 0.5, 0.4908, 0.5], ["V", "2e", 0.1538, 0.497, 0.8311], ["V", "2e", 0.156, 0.9899, 0.3343], ["O", "1a", 0, 0.4844, 0], ["O", "1b", 0, 0.9839, 0.5], ["O", "2e", 0.0045, 0.2366, 0.752], ["O", "2e", 0.0079, 0.73, 0.7531], ["O", "2e", 0.3297, 0.9933, 0.1663], ["O", "2e", 0.331, 0.2432, 0.417], ["O", "2e", 0.3314, 0.4924, 0.667], ["O", "2e", 0.3315, 0.7457, 0.9164], ["O", "2e", 0.3327, 0.7433, 0.4136], ["O", "2e", 0.3348, 0.2522, 0.9146]], "relaxed_in": "r²SCAN+U (U = 1 eV on V)", "starting_structure": "a calculated one from the Alexandria database"}, "ground_state": {"method": "r²SCAN+U", "program": "our DFT code", "energy_above_hull_meV_per_atom": 0, "magnetic_order": "antiferromagnetic"}, "notes_on_the_results": {"notes": ["The remaining notes are on the crystal's structure and ground state.", "The crystal's relaxation began in space group P-3m1 with 15 atoms in the primitive cell, and didn't keep that symmetry.", "Against the structure on which the magnetic orders were first compared, the lowest one's relaxation shifts atoms by up to 0.06 Å."]}, "run_times": {"this_property": ["Our DFT code, r²SCAN+U single point with Bader charges (60 atoms, 72 k-points, spin-polarised): 4.3 min on 16 vCPUs (AMD EPYC)."]}}